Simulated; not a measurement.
{"formula": "Ca4GeSi", "space_group": "R-3m", "property": "surface energy and band edges", "of": {"face": "(0 1 -1 2)", "termination": "2 Ca, with GeSi at 1.03 Å beneath it as cut"}, "method": {"name": "r²SCAN on a slab, with HSE06 for the band edges that are marked so", "program": "dft", "known_error": "In our tests on ten faces, ionisation energies were on average 0.4 eV off in HSE06 and 0.8 in r²SCAN, and up to 1.1 and 1.7 too low (MgO), and seven faces' affinities 0.3 and 0.4 eV off on average, and up to 0.9 and 1.2; the surface energy is untested."}, "notes": ["The cut breaks 4.5 Ca–Ge (3.10 Å) and 4.5 Ca–Si (3.10 Å) bonds per nm², besides 13.5 Ca–Ca (3.58 to 3.59 Å) contacts, for the two new faces together.", "The slab is bare and stoichiometric. A learned potential (PET-OMat) chose its cut and starting positions, from which r²SCAN relaxed it, with its middle held. A reconstruction may have been missed."], "values": {"surface_energy_J_per_m2": 0.55, "ionisation_energy_eV": 2.95, "electron_affinity_eV": 2.16, "ionisation_energy_hse06_eV": 3.14, "electron_affinity_hse06_eV": 2.12, "gap_at_face_eV": 0.8, "tensile_surface_stress_averaged_over_directions_N_per_m": 1.2, "outer_atoms_move_out_from_slab_middle_A": {"Ca": -0.03}}, "structure": {"cell": {"a": 5.068, "c": 24.827}, "sites": [["Ca", "6c", 0, 0, 0.1251], ["Ca", "6c", 0, 0, 0.3751], ["Ge", "3a", 0, 0, 0], ["Si", "3b", 0, 0, 0.5]], "relaxed_in": "r²SCAN", "starting_structure": "a guess, made by putting other elements into another crystal's structure, and relaxing or resizing it with learned potentials", "slab": {"atoms": 36, "thickness_A": 24.8, "surface_cell": {"a": 5.07, "b": 8.78, "gamma": 90.0}}}, "ground_state": {"method": "r²SCAN", "program": "dft", "energy_above_hull_meV_per_atom": 0, "magnetic_order": "none"}, "notes_on_the_results": {"notes": ["The remaining notes are on the crystal's structure and ground state.", "At its size, the gap in r²SCAN is typically 20 to 40% too narrow, by our tests, and can be under half the real one."]}, "run_times": {"this_property": ["The learned potential PET-OMat, first guess at the structure, which DFT may not use (6 atoms): 8 s on 4 vCPUs (AMD EPYC).", "The learned potential PET-OMat, screening and relaxations of candidate slabs, 3 runs (at most 128 atoms): from 34 s (1 face) to 2.4 min (13 faces) on 16 vCPUs (AMD EPYC), summing to 4.4 min.", "r²SCAN relaxation in a fixed cell, 5 runs (cell with vacuum): from 16 s (24 atoms, 15 k-points, 4 steps) to 41 s (42 atoms, 10 k-points, 5 steps) on 16 vCPUs, summing to 2.2 min.", "r²SCAN relaxation in a fixed cell (12 atoms, 25 k-points, cell with vacuum, 4 steps): 17 s on 4 vCPUs (Intel Xeon).", "r²SCAN single point, 5 runs (cell with vacuum): from 17 s (24 atoms, 24 k-points) to 64 s (42 atoms, 18 k-points) on 16 vCPUs (Intel Xeon), summing to 3.8 min.", "r²SCAN single point, 9 runs: from 8 s (6 atoms, 180 k-points) to 60 s (30 atoms, 8 k-points, cell with vacuum) on 4 vCPUs (Intel Xeon), summing to 3.3 min.", "r²SCAN single point with band energies, 3 runs (cell with vacuum): from 15 s (18 atoms, 36 k-points, bands at 12 k-points) to 2.1 min (42 atoms, 18 k-points, bands at 18 k-points) on 16 vCPUs (Intel Xeon), summing to 3.7 min.", "r²SCAN single point with band energies (6 atoms, 108 k-points, bands at 1 k-point): 5 s on 4 vCPUs (Intel Xeon).", "HSE06 single point with band energies (6 atoms, 108 k-points, bands at 2 k-points): 21 s on 16 vCPUs (Intel Xeon).", "HSE06 single point with band energies (6 atoms, 108 k-points, bands at 1 k-point): 17 s on 16 vCPUs (AMD EPYC).", "HSE06 single point, 3 runs (cell with vacuum): from 18 s (12 atoms, 16 k-points) to 2.3 min (30 atoms, 8 k-points) on 16 vCPUs (Intel Xeon), summing to 3.7 min.", "Together these used 5.2 vCPU-hours.", "These runs were for 3 cuts of its faces together."]}}